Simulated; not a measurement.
{"formula": "Ca2MnPt7P3", "space_group": "I-4m2", "property": "electric field gradients and quadrupole couplings", "method": {"name": "r²SCAN", "program": "dft", "known_error": "In our tests on 74 crystals, none a known magnet or with a U, 83 quadrupole couplings lay typically 10% from the measured ones, but small ones can be far off, and in four salts with nearly degenerate d orbitals Fe's Mössbauer splittings were mostly 1.6 to 3 times too large."}, "notes": ["The gradients are for atoms at rest. Vzz is the tensor's principal value of largest size. A coupling is the size of eQVzz/h, for the isotope's tabulated quadrupole moment Q (Stone, IAEA, INDC(NDS)-0833, 2021). A site's number counts its element's sites in the structure's order.", "Spin–orbit coupling is left out, which can move the gradients at and beside Pt. In our tests it moved some heavy elements' by next to nothing, and Bi's in Bi₂Se₃ by over half.", "The gradients are those of the magnetic state, whose order, uneven filling of the orbitals or slight distortion can give a site a gradient or an asymmetry that the structure's symmetry forbids. Where it makes a site's atoms differ, the largest is given. An NQR line leaves out the hyperfine field of that order, which would split it.", "The remaining notes are on the crystal's structure and ground state.", "r²SCAN can give a metal moments that are too large, or that the real one lacks, and can choose the wrong order."], "caution": "Some of these results are doubtful; see the notes after them.", "structure": {"cell": {"a": 4.028, "c": 26.874}, "sites": [["Ca", "4e", 0, 0, 0.1656], ["Mn", "2a", 0, 0, 0], ["Pt", "2b", 0, 0, 0.5], ["Pt", "4e", 0, 0, 0.2929], ["Pt", "4f", 0, 0.5, 0.0729], ["Pt", "4f", 0, 0.5, 0.5742], ["P", "2c", 0, 0.5, 0.25], ["P", "4e", 0, 0, 0.3777]], "relaxed_in": "r²SCAN", "starting_structure": "a guess, made by putting other elements into another crystal's structure, and relaxing or resizing it with learned potentials"}, "values": {"sites": {"Ca": {"Vzz_1e21_V_per_m2": 0.39, "asymmetry": 0.67, "isotope": "43Ca", "quadrupole_coupling_size_MHz": 0.383, "highest_NQR_line_MHz": 0.078}, "Mn": {"Vzz_1e21_V_per_m2": 0.25, "asymmetry": 0.0, "Vzz_axis": "along c", "isotope": "55Mn", "quadrupole_coupling_size_MHz": 1.99, "highest_NQR_line_MHz": 0.598}, "Pt1": {"Vzz_1e21_V_per_m2": null}, "Pt2": {"Vzz_1e21_V_per_m2": null}, "Pt3": {"Vzz_1e21_V_per_m2": null}, "Pt4": {"Vzz_1e21_V_per_m2": null}, "P1": {"Vzz_1e21_V_per_m2": 3.06, "asymmetry": 0.0}, "P2": {"Vzz_1e21_V_per_m2": -1.37, "asymmetry": 0.57}}}, "ground_state": {"method": "r²SCAN", "program": "dft", "energy_above_hull_meV_per_atom": 0, "magnetic_order": "ferromagnetic", "kind_of_order_is_decided_in_this_method": false}, "notes_on_the_results": {"notes": ["In 10²¹ V/m², Vzz comes out as −2.03 (asymmetry 0.00) at Pt1, +44.3 (asymmetry 0.58) at Pt2, +2.46 (asymmetry 0.81) at Pt3 and −3.08 (asymmetry 0.32) at Pt4. That isn't given as a value, since it's what is left of large parts that cancel, on which our codes have disagreed.", "At Mn, a coarser mesh of k-points changes the gradient by 7%.", "By Löwdin's projections, Mn's d orbitals hold 5.43 electrons, and dxy + dx²−y² − (dxz + dyz)/2 − dz² is −0.01, with z along the axis of Vzz. These counts move charge from anions to cations, so they compare only between sites with like neighbours, and to about 0.03 electron. A positive imbalance makes Vzz more positive, but uneven p orbitals, which aren't counted, often outweigh it.", "At Ca, P1 and P2, a coarser mesh of k-points may change the gradient by up to a quarter, or by 0.04 × 10²¹ V/m² where it is small.", "Where the asymmetry is near 1, Vzz's sign and axis say little.", "The remaining notes are on the crystal's structure and ground state.", "The magnetic order is undecided, since the lowest states are too close to rank with confidence."]}, "run_times": {"this_property": ["r²SCAN single point with electric field gradients, 2 runs (13 atoms, spin-polarised): 35 s (400 k-points) and 93 s (1,024 k-points) on 16 vCPUs (AMD EPYC).", "r²SCAN single point (13 atoms, 400 k-points, spin-polarised): 54 s on 16 vCPUs (AMD EPYC).", "Together these used 49 vCPU-minutes."]}}